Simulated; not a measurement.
{"formula": "Ba2B10O17", "space_group": "P-1", "property": "effective masses", "method": {"name": "r²SCAN without spin–orbit coupling or phonons, as the bare bands' conductivity masses, averaged over each edge's carriers at 300 K", "program": "The DFT code and BoltzTraP2 26.3.1", "known_error": "We have no test on bands as narrow as its holes', whose masses depend strongly on the functional, and whose real carriers often hop as small polarons, while in our tests the electrons' masses of 12 semiconductors were 8% off HSE06's."}, "notes": ["A carrier's mass is the harmonic mean over directions.", "The distance to the next band is the least at one k-point, among the states within 0.1 eV of the edge.", "A density-of-states mass gives the effective density of states at 300 K, and can lie under the conductivity mass where a band isn't parabolic.", "Coordinates of k are in the reciprocal axes of the conventional cell.", "The remaining notes are on the crystal's structure and ground state.", "The gap in r²SCAN is typically 20 to 30% too narrow, by our tests."], "structure": {"cell": {"a": 6.732, "b": 9.926, "c": 10.116, "alpha": 76.09, "beta": 82.74, "gamma": 72.88}, "sites": [["Ba", "2i", 0.2279, 0.4775, 0.2097], ["Ba", "2i", 0.2477, 0.0219, 0.278], ["B", "2i", 0.0142, 0.7686, 0.4742], ["B", "2i", 0.1356, 0.2497, 0.9798], ["B", "2i", 0.2164, 0.7069, 0.8839], ["B", "2i", 0.2365, 0.5045, 0.5308], ["B", "2i", 0.247, 0.1071, 0.6979], ["B", "2i", 0.2698, 0.9905, 0.9532], ["B", "2i", 0.2727, 0.7991, 0.6299], ["B", "2i", 0.3008, 0.3894, 0.7828], ["B", "2i", 0.3577, 0.2436, 0.4765], ["B", "2i", 0.5038, 0.729, 0.0108], ["O", "2i", 0.0509, 0.1337, 0.6602], ["O", "2i", 0.0706, 0.6654, 0.9774], ["O", "2i", 0.1343, 0.0976, 0.0087], ["O", "2i", 0.121, 0.6242, 0.4482], ["O", "2i", 0.1603, 0.3117, 0.8327], ["O", "2i", 0.1564, 0.7767, 0.7538], ["O", "2i", 0.1668, 0.2311, 0.4301], ["O", "2i", 0.1674, 0.8293, 0.5153], ["O", "2i", 0.2491, 0.498, 0.6675], ["O", "2i", 0.2949, 0.2629, 0.0552], ["O", "2i", 0.3216, 0.0087, 0.8155], ["O", "2i", 0.3642, 0.8659, 0.0396], ["O", "2i", 0.3462, 0.3953, 0.4693], ["O", "2i", 0.3976, 0.1577, 0.6145], ["O", "2i", 0.4157, 0.6702, 0.9194], ["O", "2i", 0.4742, 0.8022, 0.6258], ["O", "2i", 0.469, 0.374, 0.8519]], "relaxed_in": "r²SCAN", "starting_structure": "a measured one from the Crystallography Open Database"}, "values": {"electron_mass_mₑ": 0.75, "electron_masses_by_direction_mₑ": {"at 22° from [110]": 0.64, "at 15° from [10−1]": 0.74, "at 18° from [1−11]": 0.92}, "electron_density_of_states_mass_mₑ": 0.68, "effective_density_of_conduction_states_at_300_K_per_cm3": 1.4e+19, "conduction_bottom_at": "Γ", "distance_to_the_next_conduction_band_eV": 0.08, "hole_mass_mₑ": 7.8, "hole_masses_by_direction_mₑ": {"at 15° from the normal to the bc plane": 5.5, "at 10° from c": 8.2, "at 22° from [11−1]": 12}, "hole_density_of_states_mass_mₑ": 6.2, "effective_density_of_valence_states_at_300_K_per_cm3": 3.9e+20, "valence_top_at": "zone-boundary point k = (0.5, 0, 0)", "distance_to_the_next_valence_band_eV": 0.01}, "ground_state": {"method": "r²SCAN", "program": "dft", "energy_above_hull_meV_per_atom": 0, "magnetic_order": "none"}, "run_times": {"this_property": ["r²SCAN single point with band energies, 5 runs (58 atoms, 18 k-points): from 29 s (bands at 50 k-points) to 2.1 min (bands at 298 k-points) on 16 vCPUs (AMD EPYC), summing to 7.0 min.", "BoltzTraP2, band interpolation and Boltzmann transport (58 atoms, 10 bands, 550 irreducible k-points): 7 s on 4 vCPUs (AMD EPYC).", "Together these used 1.9 vCPU-hours."]}}